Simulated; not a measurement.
{"fragment": "CH4", "formula": "CH4", "face": "ZrSi₂(021)", "about": "Part of a network of reactions for the thermal atomic layer deposition of ZrSi2 on itself. The slab was cut from the crystal at rev-vdW-DF2's lattice (a = 3.698, b = 14.789, c = 3.674 Å), and is 8.9 Å thick, with its lowest 56% of atoms held and Si outermost. In rev-vdW-DF2 it had the lowest surface energy, by only 2.8%, of 36 endings of 9 low-index faces that aren't polar, each in its smallest cell, at chemical potentials midway between those of the film's equilibria with its two neighbouring solids. In rev-vdW-DF2's tests of this slab with Cl, CO and an adatom, a finer k-mesh than the energies' moved an energy of adsorption by up to 0.02 eV (1.3%), a wider cell (where the site was the same) by 0.03 eV (2.3%), and more held layers by 0.10 eV (7.1%), where the percentages are of those energies' mean size. By rev-vdW-DF2's static energies this ending would take up more Si even at the film's Si-poor limit, so a lone fragment here binds to a face that would probably be partly covered.", "method": "Plane-wave PAW DFT. rev-vdW-DF2 made the structures and vibrations, from starts that learned potentials proposed, and r²SCAN+rVV10, optB88-vdW and RPBE are single points on those structures. optB88-vdW is close kin to rev-vdW-DF2, so their agreement shows little, and RPBE has no dispersion, so it binds large fragments too weakly. A star marks what is adsorbed. Each fragment is alone in its cell on a clean face, where a film that grows is crowded and rough. Energies are electronic, with no zero-point energy unless they say so. The slab is Zr18Si36, with its lowest 30 atoms held, in a cell of 0.92 nm² by 27.5 Å, with a dipole correction. Its k-mesh is 2×2 shifted for structures and 3×3 for energies, which are extrapolated from a Gaussian smearing of 0.2 eV. Each energy had a search for lower electronic states. rev-vdW-DF2's also tested for a magnet, and the other methods have spin only where it found one. Free molecules and solids were relaxed in rev-vdW-DF2 too, in cells and meshes of their own, and each method has one cutoff for them and the slab. Atoms count as bonded within 1.22 times the sum of their covalent radii plus 0.1 Å, and hollows of different stacking aren't told apart. Wavenumbers are with the slab held still, so by the reduced mass the stretch of a bond to one of its atoms is too low, by up to about half where that atom is much the lighter.", "search": "The learned potential PET-MAD relaxed 32 starts, which were made by docking it at random sites. It then tried 16 changes to the lowest. Another learned potential relaxed 96 more starts. DFT relaxed 5 of the proposed structures.", "known_errors": ["Against 9 binding energies of H, O and small molecules on Ru, Rh and Ir, derived from measurements, the mean absolute error was 0.33 eV (29% of the mean size) in rev-vdW-DF2, 0.49 (43%) in r²SCAN+rVV10, 0.33 (29%) in optB88-vdW and 0.29 (25%) in RPBE. In rev-vdW-DF2, all of them were too strong. RPBE's error is mostly that of NH₃ and two alkanes, which it binds too weakly or not at all. In rev-vdW-DF2, 7 differences between them of over 0.2 eV (0.61 on average) were 25% off, and 100% had the right sign. So rev-vdW-DF2 missed our pass mark (0.2 eV and 25%, with differences under 50% off and 85% right in sign). Trends between faces are barely tested. No measured case had a halogen, a precursor or a large ligand, or was on Mo or a compound.", "A random 75 early fragments were searched again, about three times as hard and from another seed. In rev-vdW-DF2 that found a state over 0.1 eV lower (3% of a mean formation energy) in 6 of them, by at most 0.8 eV. The larger ones among them had had about 50 to 65 starts on PET-MAD, where later ones have 112."], "adsorption_energy_eV": {"reaction": "CH4(g) → CH4*", "rev-vdW-DF2": -0.12, "r²SCAN+rVV10": -0.13, "optB88-vdW": -0.16, "RPBE": 0.05, "range": "0.21 eV, 183% of their mean size (0.04 eV without RPBE)", "signs": "differ, but only by RPBE's"}, "desorption": {"about": "Whole, by detailed balance with an ideal gas, assuming that every collision sticks with no barrier, on 15 sites a nm². It may react sooner. The adsorbate's atoms vibrate harmonically on a rigid slab, with imaginary modes and those under 50 cm⁻¹ raised to that, which understates the entropy of what is loosely bound.", "°C": [200, 300, 400], "rev-vdW-DF2_zero_point_change_on_adsorbing_eV": 0.02, "free_energy_of_adsorption_at_10_Pa_eV": {"rev-vdW-DF2": [0.66, 0.8, 0.95], "r²SCAN+rVV10": [0.66, 0.8, 0.95], "optB88-vdW": [0.62, 0.77, 0.91]}, "log10_rate_constant_per_s": {"rev-vdW-DF2": [11.3, 11.3, 11.3], "r²SCAN+rVV10": [11.3, 11.3, 11.3], "optB88-vdW": [10.9, 11.0, 11.1], "range": [0.4, 0.3, 0.2]}, "unbound_at_this_structure_or_too_weakly_bound_for_a_rate_in": ["RPBE"]}, "in_rev-vdW-DF2": {"bonded": "no bond to the slab", "bonds_to_the_slab_Å": "none, and the nearest contact is 3.48 Å", "own_bonds_Å": {"C1–H2": 1.1, "C1–H3": 1.1, "C1–H4": 1.1, "C1–H5": 1.1}, "bader_charge_e": -0.02, "bader_charges_e": {"C1": -0.01, "H2": -0.01, "H3": -0.01, "H4": 0.0, "H5": -0.01}, "work_function_eV": {"clean": 4.95, "with_it": 4.9}, "largest_move_of_a_slab_atom_Å": 0.01, "wavenumbers_cm-1": "22i 16 51 57 82 87 1284 1288 1289 1503 1504 2939 3043 3047 3055", "structure_Å": "C1 0.00 0.00 3.12; H2 -0.82 -0.55 2.65; H3 0.12 0.97 2.62; H4 -0.23 0.16 4.18; H5 0.93 -0.57 3.03"}, "run_times": ["a search for a fragment's poses with the learned potential PET-MAD (59 atoms): 55 s on 16 vCPUs (AMD EPYC).", "relaxations with a learned potential, and not DFT (59 atoms): 6 s on one shared H100.", "rev-vdW-DF2 relaxation of a slab, 6 runs (54 to 59 atoms): 18 to 301 s each on 16 vCPUs (AMD EPYC, Intel Xeon).", "rev-vdW-DF2 single point on a slab, with a search for lower electronic states, 3 runs (54 to 59 atoms): 10 to 348 s each on 16 vCPUs (AMD EPYC, Intel Xeon).", "r²SCAN+rVV10 single point on a slab, with a search for lower electronic states, 2 runs (54 to 59 atoms): 120 to 227 s each on 16 vCPUs (Intel Xeon).", "optB88-vdW single point on a slab, with a search for lower electronic states, 2 runs (54 to 59 atoms): 41 to 75 s each on 16 vCPUs (Intel Xeon).", "RPBE single point on a slab, with a search for lower electronic states, 2 runs (54 to 59 atoms): 42 to 50 s each on 16 vCPUs (Intel Xeon).", "rev-vdW-DF2 force constants of an adsorbate by finite differences in the DFT code (59 atoms): 296 s on 16 vCPUs (Intel Xeon)."]}